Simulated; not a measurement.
{"formula": "Li2HfZrPt2Ga2", "space_group": "P-4m2", "property": "effective masses", "method": {"name": "r²SCAN without spin–orbit coupling or phonons, as the bare bands' conductivity masses, averaged over each edge's carriers at 300 K", "program": "The DFT code and BoltzTraP2 26.3.1", "known_error": "In our tests against HSE06 with spin–orbit coupling, r²SCAN's mean masses were 8% off for the electrons of 12 semiconductors and 13% off for the holes of nine, which were mostly too light."}, "notes": ["A carrier's mass is the harmonic mean over directions.", "The distance to the next band is the least at one k-point, among the states within 0.1 eV of the edge.", "Spin–orbit coupling on its heavy atoms can change the masses markedly.", "Coordinates of k are in the reciprocal axes of the conventional cell.", "The remaining notes are on the crystal's structure and ground state.", "In an intermetallic compound, boride, carbide or silicide of a transition metal, the gap in r²SCAN can be too wide as well as too narrow."], "values": {"electron_mass_mₑ": 1.7, "electron_masses_by_direction_mₑ": {"in the ab plane": 1.7, "along c": 1.6}, "electron_density_of_states_mass_mₑ": 3.4, "effective_density_of_conduction_states_at_300_K_per_cm3": 1.6e+20, "conduction_bottom_at": "M", "distance_to_the_next_conduction_band_eV": 0.0, "hole_mass_mₑ": 0.74, "hole_masses_by_direction_mₑ": {"in the ab plane": 0.73, "along c": 0.75}, "hole_density_of_states_mass_mₑ": 4.9, "effective_density_of_valence_states_at_300_K_per_cm3": 2.7e+20, "valence_top_at": "near k = (0.16, 0.16, 0.32)", "distance_to_the_next_valence_band_eV": 0.02}, "structure": {"cell": {"a": 4.448, "c": 6.293}, "sites": [["Li", "2g", 0, 0.5, 0.2489], ["Hf", "1a", 0, 0, 0], ["Zr", "1c", 0.5, 0.5, 0.5], ["Pt", "2g", 0, 0.5, 0.7529], ["Ga", "1b", 0.5, 0.5, 0], ["Ga", "1d", 0, 0, 0.5]], "relaxed_in": "r²SCAN", "starting_structure": "a calculated one from the Open Quantum Materials Database"}, "ground_state": {"method": "r²SCAN", "program": "dft", "energy_above_hull_meV_per_atom": 0, "magnetic_order": "none"}, "notes_on_the_results": {"notes": ["Two bands meet at the conduction bottom, to within 5 meV."]}, "run_times": {"this_property": ["r²SCAN single point with band energies, 2 runs (8 atoms, 72 k-points): 9 s (bands at 1 k-point) and 16 s (bands at 50 k-points) on 4 vCPUs (Intel Xeon).", "r²SCAN single point with band energies, 5 runs (8 atoms, 72 k-points): from 9 s (bands at 251 k-points) to 22 s (bands at 320 k-points) on 16 vCPUs, summing to 73 s.", "BoltzTraP2, band interpolation and Boltzmann transport (8 atoms, 7 bands, 792 irreducible k-points): 40 s on 4 vCPUs (AMD EPYC).", "Together these used 24 vCPU-minutes."]}}